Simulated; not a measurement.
{"series": "W on Al's site in different crystals", "what_changes": "the host, in order of its band gap", "about": "These values are gathered from the members' own records, and the series may have further members that aren't given here. A pair of members is compared in the methods that have both. The methods disagree on it if two put it in opposite orders, each by more than any stated margin, and it's otherwise too close to tell if one is within that margin. Signs are counted likewise. A percentage is null where the mean size is within the margin. Agreement between methods doesn't show that they're right.", "quantities": [{"quantity": "the acceptor level, at which it turns negative, in eV above the valence-band top", "methods_and_checks": ["Each member is one guest atom in a supercell at one k-point, corrected for the cell's size, and usually by a larger cell in r²SCAN, which in narrow gaps has four. With VASP its structures were searched for in PBEsol and relaxed in r²SCAN, with rVV10 where that is named. The hybrids HSE06 and DD-RSH-CAM, in our DFT code, start mainly from those and from each other's, and r²SCAN's levels are set against HSE06's band edges, so the three aren't independent. Spin–orbit coupling is left out. Where an element has several sites, members may be on different ones. A value that isn't settled is left out, and the members' own records have further doubts. On 104 measured levels r²SCAN was 14% of the gap off on average, which passed our mark. It missed on 3d metals on a site and in Ge. On 105 measured levels HSE06 was 13% of the gap off on average, which passed our mark. It missed on 3d metals on a site, on interstitials and in Ge. On 98 measured levels DD-RSH-CAM was 16% of the gap off on average, which passed our mark. It missed on 3d metals on a site, on interstitials, in Ge, on single acceptors, on interstitial hydrogen and on 3d metals. The tests of the method as it's run here weren't blind: the calculation, and our rules for which values count, were refined after results on those cases had been seen, though nothing was fitted to them. In earlier blind tests against measurement, all three passed our mark on hydrogen and missed it on single donors, and r²SCAN passed it on 3d metals and missed it on single acceptors. A level in the gap is never negative, so the tally of signs says nothing here."], "members": [{"member": "In3AlAs4 (P-43m)", "note": "None is counted, though there may be one, in each method."}, {"member": "GaAlSb2 (P-4m2)", "r²SCAN+rVV10": 1.03, "HSE06": 1.04, "DD-RSH-CAM": 1.12}, {"member": "Al2SbAs (P-4m2)", "note": "None was found in each method."}, {"member": "Ga7AlAs8 (F-43m)", "r²SCAN": 1.3, "HSE06": 1.39, "DD-RSH-CAM": 1.49}, {"member": "Al4Sb3As (P-43m)", "note": "None was found in r²SCAN+rVV10 and HSE06.", "DD-RSH-CAM": 1.45}, {"member": "Ga3AlAs4 (P-43m)", "r²SCAN": 1.37, "HSE06": 1.45, "DD-RSH-CAM": 1.49}, {"member": "Al8SbAs7 (F-43m)", "note": "None was found in r²SCAN.", "HSE06": 1.66, "DD-RSH-CAM": 1.72}, {"member": "AlSb (F-43m)", "r²SCAN+rVV10": 1.39, "HSE06": 1.27, "DD-RSH-CAM": 1.28}, {"member": "GaAlAs2 (P-4m2)", "r²SCAN": 1.63, "HSE06": 1.68, "DD-RSH-CAM": 1.72}, {"member": "AlAs (F-43m)", "r²SCAN": 2.04, "HSE06": 1.95, "DD-RSH-CAM": 2.01}, {"member": "InAl3As4 (P-43m)", "r²SCAN": 1.98, "HSE06": 1.88, "DD-RSH-CAM": 1.92}, {"member": "Ga3AlP4 (P-43m)", "r²SCAN": 1.61, "HSE06": 1.69, "DD-RSH-CAM": 1.77}, {"member": "InAlP2 (P-4m2)", "r²SCAN": 1.81, "HSE06": 1.84, "DD-RSH-CAM": 1.92}, {"member": "AlP (F-43m)", "r²SCAN": 2.21, "HSE06": 2.24, "DD-RSH-CAM": 2.41}, {"member": "GaAl3P4 (P-43m)", "r²SCAN": 2.14, "HSE06": 2.14, "DD-RSH-CAM": 2.23}, {"member": "InAl3P4 (P-43m)", "r²SCAN": 2.13, "HSE06": 2.19, "DD-RSH-CAM": 2.27}, {"member": "YAl3N4 (Cm)", "r²SCAN": 3.08, "HSE06": 3.13, "DD-RSH-CAM": 3.7}, {"member": "InAl7N8 (Cm)", "r²SCAN": 4.46, "HSE06": 4.39, "DD-RSH-CAM": 4.9}, {"member": "Al7BN8 (Cm)", "r²SCAN": 3.9, "HSE06": 3.78, "DD-RSH-CAM": 4.36}, {"member": "LaAlO3 (R-3c)", "r²SCAN": 5.25, "HSE06": 5.45, "DD-RSH-CAM": 6.33}, {"member": "GaAl7N8 (Cm)", "note": "It is (0/−2) in DD-RSH-CAM.", "r²SCAN": 4.91, "HSE06": 4.85, "DD-RSH-CAM": 5.46}, {"member": "ScAl7N8 (Cm)", "r²SCAN": 4.5, "HSE06": 4.51, "DD-RSH-CAM": 5.07}, {"member": "AlN (P6_3mc)", "r²SCAN": 4.7, "HSE06": 4.65, "DD-RSH-CAM": 5.38}, {"member": "Y3Al5O12 (Ia-3d)", "r²SCAN": 5.97, "HSE06": 6.1, "DD-RSH-CAM": 7.48}, {"member": "MgAl2O4 (Fd-3m)", "r²SCAN": 6.69, "HSE06": 6.69, "DD-RSH-CAM": 8.3}, {"member": "Al2O3 (R-3c)", "note": "It was also given starting structures that our other runs suggested, which other members may have lacked.", "r²SCAN": 7.19, "HSE06": 7.14, "DD-RSH-CAM": 8.56}, {"member": "AlF3 (R-3c)", "note": "It is (0/−2) in HSE06 and DD-RSH-CAM.", "r²SCAN": 9.75, "HSE06": 9.87, "DD-RSH-CAM": 13.52}], "agreement": {"margin": 0.05, "all methods": {"on_each_member's_sign": {"agree": 24, "disagree": 0}, "on_each_pair's_order": {"agree": 268, "disagree": 0, "too_close_to_tell": 8}}, "HSE06 against DD-RSH-CAM": {"on_each_member's_sign": {"agree": 24, "disagree": 0}, "on_each_pair's_order": {"agree": 269, "disagree": 0, "too_close_to_tell": 7}, "mean_difference": -0.56, "mean_absolute_difference_as_percent_of_the_mean_size": 13.9, "mean_absolute_difference_in_changes_between_members_as_percent_of_their_mean_size": 22.9}, "r²SCAN against DD-RSH-CAM": {"on_each_member's_sign": {"agree": 21, "disagree": 0}, "on_each_pair's_order": {"agree": 205, "disagree": 0, "too_close_to_tell": 5}, "mean_difference": -0.651, "mean_absolute_difference_as_percent_of_the_mean_size": 15.0, "mean_absolute_difference_in_changes_between_members_as_percent_of_their_mean_size": 24.6}, "r²SCAN+rVV10 against DD-RSH-CAM": {"on_each_member's_sign": {"agree": 2, "disagree": 0}, "on_each_pair's_order": {"agree": 1, "disagree": 0}, "mean_difference": 0.01, "mean_absolute_difference_as_percent_of_the_mean_size": 8.3, "mean_absolute_difference_in_changes_between_members_as_percent_of_their_mean_size": 125.0}}}, {"quantity": "formation energy from the elements at 0 K, with the Fermi level in mid-gap, in eV", "methods_and_checks": ["The guest comes from its element at 0 K, and any atom that it replaces returns to its own, so no compound limits their chemical potentials. The Fermi level is in the middle of HSE06's gap, and each method has its own lowest charge there. The elements have r²SCAN's structures and magnetic orders in each method, but for weak moments and moves worth under 0.05 eV, and any change that r²SCAN found in a larger supercell is added in each. Unless it's noted otherwise, the r²SCAN and rev-vdW-DF2 values are VASP's, shifted by our DFT code's difference from it on single points in r²SCAN. The HSE06 value comes from the same code and supercells as its levels, with no dispersion forces. The rev-vdW-DF2 value comes from single points in VASP on r²SCAN's structures and spins, at each charge within 0.5 eV of the lowest in r²SCAN. HSE06's and rev-vdW-DF2's formation energies haven't been checked against measurements."], "members": [{"member": "In3AlAs4 (P-43m)", "r²SCAN+rVV10": 3.29, "rev-vdW-DF2": 3.4}, {"member": "GaAlSb2 (P-4m2)", "note": "The charge in mid-gap is +1 in r²SCAN+rVV10, +1 in HSE06, 0 in rev-vdW-DF2. HSE06's value rests on elemental W, and a hybrid is poorly suited to a metal with partly filled d bands.", "r²SCAN+rVV10": 4.0, "HSE06": 4.2, "rev-vdW-DF2": 4.1}, {"member": "Al2SbAs (P-4m2)", "note": "HSE06's value rests on elemental W, and a hybrid is poorly suited to a metal with partly filled d bands.", "r²SCAN+rVV10": 3.81, "HSE06": 3.96, "rev-vdW-DF2": 3.97}, {"member": "Ga7AlAs8 (F-43m)", "note": "HSE06's value rests on elemental W, and a hybrid is poorly suited to a metal with partly filled d bands.", "r²SCAN": 3.71, "HSE06": 3.89, "rev-vdW-DF2": 3.87}, {"member": "Al4Sb3As (P-43m)", "note": "The charge in mid-gap is +1 in r²SCAN+rVV10, 0 in HSE06, +1 in rev-vdW-DF2. HSE06's value rests on elemental W, and a hybrid is poorly suited to a metal with partly filled d bands.", "r²SCAN+rVV10": 3.96, "HSE06": 4.04, "rev-vdW-DF2": 4.12}, {"member": "Ga3AlAs4 (P-43m)", "note": "HSE06's value rests on elemental W, and a hybrid is poorly suited to a metal with partly filled d bands.", "r²SCAN": 3.72, "HSE06": 3.88, "rev-vdW-DF2": 3.92}, {"member": "Al8SbAs7 (F-43m)", "note": "HSE06's value rests on elemental W, and a hybrid is poorly suited to a metal with partly filled d bands.", "r²SCAN": 3.69, "HSE06": 3.91, "rev-vdW-DF2": 3.9}, {"member": "AlSb (F-43m)", "note": "The charge in mid-gap is +1 in r²SCAN+rVV10, 0 in HSE06, +1 in rev-vdW-DF2. HSE06's value rests on elemental W, and a hybrid is poorly suited to a metal with partly filled d bands.", "r²SCAN+rVV10": 4.29, "HSE06": 4.39, "rev-vdW-DF2": 4.46}, {"member": "GaAlAs2 (P-4m2)", "note": "HSE06's value rests on elemental W, and a hybrid is poorly suited to a metal with partly filled d bands.", "r²SCAN": 3.77, "HSE06": 3.95, "rev-vdW-DF2": 3.95}, {"member": "AlAs (F-43m)", "note": "HSE06's value rests on elemental W, and a hybrid is poorly suited to a metal with partly filled d bands.", "r²SCAN": 3.82, "HSE06": 4.01, "rev-vdW-DF2": 4.05}, {"member": "InAl3As4 (P-43m)", "note": "HSE06's value rests on elemental W, and a hybrid is poorly suited to a metal with partly filled d bands.", "r²SCAN": 3.87, "HSE06": 4.04, "rev-vdW-DF2": 4.1}, {"member": "Ga3AlP4 (P-43m)", "note": "The charge in mid-gap is +1 in r²SCAN, +1 in HSE06, 0 in rev-vdW-DF2. HSE06's value rests on elemental W, and a hybrid is poorly suited to a metal with partly filled d bands.", "r²SCAN": 3.5, "HSE06": 3.69, "rev-vdW-DF2": 3.62}, {"member": "InAlP2 (P-4m2)", "note": "HSE06's value rests on elemental W, and a hybrid is poorly suited to a metal with partly filled d bands.", "r²SCAN": 3.37, "HSE06": 3.58, "rev-vdW-DF2": 3.59}, {"member": "AlP (F-43m)", "note": "HSE06's value rests on elemental W, and a hybrid is poorly suited to a metal with partly filled d bands.", "r²SCAN": 3.31, "HSE06": 3.52, "rev-vdW-DF2": 3.56}, {"member": "GaAl3P4 (P-43m)", "note": "HSE06's value rests on elemental W, and a hybrid is poorly suited to a metal with partly filled d bands.", "r²SCAN": 3.43, "HSE06": 3.62, "rev-vdW-DF2": 3.68}, {"member": "InAl3P4 (P-43m)", "note": "HSE06's value rests on elemental W, and a hybrid is poorly suited to a metal with partly filled d bands.", "r²SCAN": 3.4, "HSE06": 3.6, "rev-vdW-DF2": 3.65}, {"member": "YAl3N4 (Cm)", "note": "HSE06's value rests on elemental W, and a hybrid is poorly suited to a metal with partly filled d bands. The shift of VASP's values is 0.25 eV downwards.", "r²SCAN": 2.83, "HSE06": 3.01, "rev-vdW-DF2": 3.12}, {"member": "InAl7N8 (Cm)", "note": "The charge in mid-gap is +2 in r²SCAN, +1 in HSE06, +2 in rev-vdW-DF2. HSE06's value rests on elemental W, and a hybrid is poorly suited to a metal with partly filled d bands. The shift of VASP's values is 0.25 eV downwards.", "r²SCAN": 4.57, "HSE06": 4.68, "rev-vdW-DF2": 4.69}, {"member": "Al7BN8 (Cm)", "note": "HSE06's value rests on elemental W, and a hybrid is poorly suited to a metal with partly filled d bands. The shift of VASP's values is 0.23 eV downwards.", "r²SCAN": 4.65, "HSE06": 4.77, "rev-vdW-DF2": 4.88}, {"member": "LaAlO3 (R-3c)", "note": "HSE06's value rests on elemental W, and a hybrid is poorly suited to a metal with partly filled d bands. The shift of VASP's values is 0.49 eV downwards.", "r²SCAN": 3.37, "HSE06": 3.71, "rev-vdW-DF2": 3.52}, {"member": "GaAl7N8 (Cm)", "note": "HSE06's value rests on elemental W, and a hybrid is poorly suited to a metal with partly filled d bands.", "r²SCAN": 5.2, "HSE06": 5.21, "rev-vdW-DF2": 5.39}, {"member": "ScAl7N8 (Cm)", "note": "HSE06's value rests on elemental W, and a hybrid is poorly suited to a metal with partly filled d bands.", "r²SCAN": 4.6, "HSE06": 4.57, "rev-vdW-DF2": 4.78}, {"member": "AlN (P6_3mc)", "note": "HSE06's value rests on elemental W, and a hybrid is poorly suited to a metal with partly filled d bands.", "r²SCAN": 5.3, "HSE06": 5.3, "rev-vdW-DF2": 5.49}, {"member": "Y3Al5O12 (Ia-3d)", "note": "HSE06's value rests on elemental W, and a hybrid is poorly suited to a metal with partly filled d bands. The shift of VASP's values is 0.37 eV downwards.", "r²SCAN": 4.17, "HSE06": 4.19, "rev-vdW-DF2": 4.28}, {"member": "MgAl2O4 (Fd-3m)", "note": "HSE06's value rests on elemental W, and a hybrid is poorly suited to a metal with partly filled d bands. The shift of VASP's values is 0.24 eV downwards.", "r²SCAN": 5.53, "HSE06": 5.41, "rev-vdW-DF2": 5.75}, {"member": "Al2O3 (R-3c)", "note": "The shift of VASP's values is 0.24 eV downwards. It was also given starting structures that our other runs suggested, which other members may have lacked.", "r²SCAN": 6.55, "rev-vdW-DF2": 6.79}, {"member": "AlF3 (R-3c)", "note": "HSE06's value rests on elemental W, and a hybrid is poorly suited to a metal with partly filled d bands. The shift of VASP's values is 0.41 eV downwards.", "r²SCAN": 6.89, "HSE06": 6.86, "rev-vdW-DF2": 6.89}], "agreement": {"margin": 0.1, "all methods": {"on_each_member's_sign": {"agree": 27, "disagree": 0}, "on_each_pair's_order": {"agree": 280, "disagree": 1, "too_close_to_tell": 44}}, "HSE06 against rev-vdW-DF2": {"on_each_member's_sign": {"agree": 25, "disagree": 0}, "on_each_pair's_order": {"agree": 257, "disagree": 1, "too_close_to_tell": 42}, "mean_difference": -0.0536, "mean_absolute_difference_as_percent_of_the_mean_size": 2.0, "mean_absolute_difference_in_changes_between_members_as_percent_of_their_mean_size": 12.7}, "r²SCAN against rev-vdW-DF2": {"on_each_member's_sign": {"agree": 22, "disagree": 0}, "on_each_pair's_order": {"agree": 202, "disagree": 0, "too_close_to_tell": 29}, "mean_difference": -0.192, "mean_absolute_difference_as_percent_of_the_mean_size": 4.3, "mean_absolute_difference_in_changes_between_members_as_percent_of_their_mean_size": 6.1}, "r²SCAN+rVV10 against rev-vdW-DF2": {"on_each_member's_sign": {"agree": 5, "disagree": 0}, "on_each_pair's_order": {"agree": 9, "disagree": 0, "too_close_to_tell": 1}, "mean_difference": -0.14, "mean_absolute_difference_as_percent_of_the_mean_size": 3.5, "mean_absolute_difference_in_changes_between_members_as_percent_of_their_mean_size": 8.4}}}, {"quantity": "the donor level, at which it stops being positive, in eV below the conduction-band bottom", "methods_and_checks": ["Each member is one guest atom in a supercell at one k-point, corrected for the cell's size, and usually by a larger cell in r²SCAN, which in narrow gaps has four. With VASP its structures were searched for in PBEsol and relaxed in r²SCAN, with rVV10 where that is named. The hybrids HSE06 and DD-RSH-CAM, in our DFT code, start mainly from those and from each other's, and r²SCAN's levels are set against HSE06's band edges, so the three aren't independent. Spin–orbit coupling is left out. Where an element has several sites, members may be on different ones. A value that isn't settled is left out, and the members' own records have further doubts. On 104 measured levels r²SCAN was 14% of the gap off on average, which passed our mark. It missed on 3d metals on a site and in Ge. On 105 measured levels HSE06 was 13% of the gap off on average, which passed our mark. It missed on 3d metals on a site, on interstitials and in Ge. On 98 measured levels DD-RSH-CAM was 16% of the gap off on average, which passed our mark. It missed on 3d metals on a site, on interstitials, in Ge, on single acceptors, on interstitial hydrogen and on 3d metals. The tests of the method as it's run here weren't blind: the calculation, and our rules for which values count, were refined after results on those cases had been seen, though nothing was fitted to them. In earlier blind tests against measurement, all three passed our mark on hydrogen and missed it on single donors, and r²SCAN passed it on 3d metals and missed it on single acceptors. A level in the gap is never negative, so the tally of signs says nothing here."], "members": [{"member": "GaAlSb2 (P-4m2)", "r²SCAN+rVV10": 0.44, "HSE06": 0.49, "DD-RSH-CAM": 0.58}, {"member": "Al2SbAs (P-4m2)", "r²SCAN+rVV10": 0.42, "HSE06": 0.59, "DD-RSH-CAM": 0.68}, {"member": "Ga7AlAs8 (F-43m)", "r²SCAN": 0.54, "HSE06": 0.53, "DD-RSH-CAM": 0.76}, {"member": "Al4Sb3As (P-43m)", "r²SCAN+rVV10": 0.63, "HSE06": 0.79, "DD-RSH-CAM": 0.84}, {"member": "Ga3AlAs4 (P-43m)", "r²SCAN": 0.66, "HSE06": 0.65, "DD-RSH-CAM": 0.8}, {"member": "Al8SbAs7 (F-43m)", "r²SCAN": 0.35, "HSE06": 0.5, "DD-RSH-CAM": 0.6}, {"member": "AlSb (F-43m)", "r²SCAN+rVV10": 0.81, "HSE06": 0.99, "DD-RSH-CAM": 1.03}, {"member": "GaAlAs2 (P-4m2)", "r²SCAN": 0.75, "HSE06": 0.75, "DD-RSH-CAM": 0.83}, {"member": "AlAs (F-43m)", "r²SCAN": 0.61, "HSE06": 0.75, "DD-RSH-CAM": 0.85}, {"member": "InAl3As4 (P-43m)", "r²SCAN": 0.87, "HSE06": 1.01, "DD-RSH-CAM": 1.09}, {"member": "Ga3AlP4 (P-43m)", "r²SCAN": 1.1, "HSE06": 1.11, "DD-RSH-CAM": 1.08}, {"member": "InAlP2 (P-4m2)", "r²SCAN": 0.94, "HSE06": 0.99, "DD-RSH-CAM": 1.0}, {"member": "AlP (F-43m)", "r²SCAN": 0.51, "HSE06": 0.64, "DD-RSH-CAM": 0.76}, {"member": "GaAl3P4 (P-43m)", "r²SCAN": 0.85, "HSE06": 0.89, "DD-RSH-CAM": 0.9}, {"member": "InAl3P4 (P-43m)", "r²SCAN": 0.83, "HSE06": 0.97, "DD-RSH-CAM": 1.05}, {"member": "YAl3N4 (Cm)", "r²SCAN": 0.82, "HSE06": 0.93, "DD-RSH-CAM": 1.11}, {"member": "InAl7N8 (Cm)", "r²SCAN": 0.82, "HSE06": 0.9, "DD-RSH-CAM": 1.08}, {"member": "Al7BN8 (Cm)", "r²SCAN": 1.56, "HSE06": 1.62, "DD-RSH-CAM": 1.83}, {"member": "LaAlO3 (R-3c)", "r²SCAN": 1.35, "HSE06": 1.44, "DD-RSH-CAM": 1.78}, {"member": "GaAl7N8 (Cm)", "r²SCAN": 1.23, "HSE06": 1.3, "DD-RSH-CAM": 1.51}, {"member": "ScAl7N8 (Cm)", "r²SCAN": 1.63, "HSE06": 1.64, "DD-RSH-CAM": 1.79}, {"member": "AlN (P6_3mc)", "r²SCAN": 1.41, "HSE06": 1.53, "DD-RSH-CAM": 1.7}, {"member": "Y3Al5O12 (Ia-3d)", "r²SCAN": 1.91, "HSE06": 1.93, "DD-RSH-CAM": 2.69}, {"member": "MgAl2O4 (Fd-3m)", "r²SCAN": 3.14, "HSE06": 3.14, "DD-RSH-CAM": 3.96}, {"member": "Al2O3 (R-3c)", "note": "It was also given starting structures that our other runs suggested, which other members may have lacked.", "r²SCAN": 3.76, "HSE06": 3.85, "DD-RSH-CAM": 4.63}, {"member": "AlF3 (R-3c)", "r²SCAN": 5.01, "HSE06": 4.98, "DD-RSH-CAM": 7.15}], "agreement": {"margin": 0.05, "all methods": {"on_each_member's_sign": {"agree": 26, "disagree": 0}, "on_each_pair's_order": {"agree": 281, "disagree": 6, "too_close_to_tell": 38}}, "DD-RSH-CAM against HSE06": {"on_each_member's_sign": {"agree": 26, "disagree": 0}, "on_each_pair's_order": {"agree": 284, "disagree": 5, "too_close_to_tell": 36}, "mean_difference": 0.276, "mean_absolute_difference_as_percent_of_the_mean_size": 20.7, "mean_absolute_difference_in_changes_between_members_as_percent_of_their_mean_size": 35.5}, "r²SCAN against HSE06": {"on_each_member's_sign": {"agree": 22, "disagree": 0}, "on_each_pair's_order": {"agree": 213, "disagree": 0, "too_close_to_tell": 18}, "mean_difference": -0.0636, "mean_absolute_difference_as_percent_of_the_mean_size": 4.7, "mean_absolute_difference_in_changes_between_members_as_percent_of_their_mean_size": 6.3}, "r²SCAN+rVV10 against HSE06": {"on_each_member's_sign": {"agree": 4, "disagree": 0}, "on_each_pair's_order": {"agree": 5, "disagree": 0, "too_close_to_tell": 1}, "mean_difference": -0.14, "mean_absolute_difference_as_percent_of_the_mean_size": 19.6, "mean_absolute_difference_in_changes_between_members_as_percent_of_their_mean_size": 23.5}}}]}